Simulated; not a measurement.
{"formula": "Pd2PtSi", "space_group": "Fmmm", "property": "orbital make-up of the electronic states", "method": {"name": "r²SCAN, with Löwdin's projections of the states", "program": "our DFT code", "known_error": "In our tests on 61 crystals, our DFT code and VASP agreed within 0.05 eV on a centre and 1 point on a share nine times in ten, but another choice of orbitals often changes a share by 10 to 60% of itself, and typically moves a centre by 0.1 eV, or by 0.3 for an early metal's d and 0.7 for a metal's p."}, "notes": ["Our DFT code projects the states on free atoms' orbitals, made orthogonal by Löwdin's method, and our own script averages over energy, so counts and shares are approximate.", "A shell's centre is the mean energy of the middle 80% of its filled states, over all its element's atoms, and its marks are the means around their 10% and 90% points. Its count includes its share of the bonds, so a formally empty shell has one too.", "Energies are from the Fermi level, and states are counted down to −12 eV, or −17 for Si 3p. A shell may have gaps between its marks, so its centre is a mean and needn't be a level. Weight in a distant band can pull a mark far out, and the centre too.", "Densities of states are of both spins, and are converged to about 5%, except beside narrow peaks and in dips. Those at the Fermi level are averaged over about 0.1 eV, so beside a steep edge they take in its tail.", "The rest of the states lies in shells that aren't named, such as most elements' outer s, or in no orbital, as between the atoms. Most metals' empty p shells aren't projected on, so their neighbours' counts and shares take in part of that weight.", "These states are calculated without spin–orbit coupling, which would split Pt 5d."], "structure": {"cell": {"a": 7.688, "b": 7.751, "c": 7.772}, "sites": [["Pd", "8f", 0.25, 0.25, 0.25], ["Pd", "8h", 0, 0.1803, 0], ["Pt", "8g", 0.3161, 0, 0], ["Si", "8i", 0, 0, 0.2525]], "relaxed_in": "r²SCAN", "starting_structure": "a calculated one from the Alexandria database"}, "values": {"filled_shells": {"Pd 4d": {"electrons_per_atom": 9.3, "centre_eV": -3.33, "lower_mark_eV": -5.7, "upper_mark_eV": -1.3}, "Pt 5d": {"electrons_per_atom": 9.0, "centre_eV": -3.73, "lower_mark_eV": -6.1, "upper_mark_eV": -1.1}, "Si 3p": {"electrons_per_atom": 2.6, "centre_eV": -5.11, "lower_mark_eV": -7.0, "upper_mark_eV": -1.8}}, "states_at_the_fermi_level_per_eV_per_atom": 0.19, "mean_states_per_eV_per_atom_in_ranges_from_the_fermi_level": {"−1.5 to 0 eV": 0.71, "−0.3 to 0 eV": 0.28, "0 to 0.3 eV": 0.18, "0 to 1.5 eV": 0.31}, "shares_at_the_fermi_level_percent": {"Pd 4d": 40, "Pt 5d": 23, "Si 3p": 17, "the rest": 20}, "states_at_the_fermi_level_per_eV_per_atom_of_its_element": {"Pd 4d": 0.15, "Pt 5d": 0.17, "Si 3p": 0.13}}, "ground_state": {"method": "r²SCAN", "program": "our DFT code", "energy_above_hull_meV_per_atom": 78, "magnetic_order": "none"}, "notes_on_the_results": {"notes": ["Within 1.5 eV of the Fermi level the density of states, per eV and atom and averaged over about 0.1 eV, is highest (1.14) at −1.35 eV. Within 1.5 eV of the Fermi level it is lowest (0.16) at +0.10 eV."]}, "run_times": {"this_property": ["Our DFT code, r²SCAN single point with density of states (8 atoms, 9×9×9 k-mesh, 17×17×17 k-mesh for the density of states): 24 s on 16 vCPUs (AMD EPYC)."]}}